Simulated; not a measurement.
{"formula": "Tl2HgCdF6", "space_group": "C2/m", "property": "Bader charges", "method": {"name": "r²SCAN, with Bader's analysis of the density", "program": "our DFT code", "known_error": "In our tests on over 100 crystals, our DFT code's and VASP's mean charges of an element differed by 0.01 e in the median, and by about 0.3 e at most, in perchlorates, where our DFT code's match a calculation with all the electrons."}, "notes": ["A Bader charge is not an oxidation state: in a salt it's usually smaller, and in an alloy it also counts how the atoms share the space.", "Our own script averages the atoms' charges, and gives any maximum of the density on a bond between two like atoms of a non-metal or metalloid to those atoms.", "The values leave out spin–orbit coupling.", "The remaining notes are on the crystal's structure and ground state.", "Without spin–orbit coupling, the gap in r²SCAN of a halide of Tl or Pb is typically about 10% too narrow.", "With spin–orbit coupling a gap in r²SCAN is usually too narrow, so it needn't be nearer the real one than the gap without."], "values": {"mean_charges_e": {"Tl": 0.89, "Hg": 1.31, "Cd": 1.49, "F": -0.77}, "mean_basin_volumes_Å3": {"Tl": 27.9, "Hg": 17.6, "Cd": 13.9, "F": 14.5}}, "structure": {"cell": {"a": 10.792, "b": 6.196, "c": 6.406, "beta": 125.6}, "sites": [["Tl", "4i", 0.2484, 0, 0.7361], ["Hg", "2a", 0, 0, 0], ["Cd", "2d", 0, 0.5, 0.5], ["F", "4i", 0.2539, 0, 0.1786], ["F", "8j", 0.05, 0.2507, 0.3087]], "relaxed_in": "r²SCAN", "starting_structure": "a calculated one from the Alexandria database"}, "ground_state": {"method": "r²SCAN", "program": "our DFT code", "energy_above_hull_meV_per_atom": 20, "magnetic_order": "none"}, "notes_on_the_results": {"notes": ["The remaining notes are on the crystal's structure and ground state.", "The crystal's relaxation began in space group P2_1/c with 20 atoms in the primitive cell, and ended within 0.03 Å of the higher symmetry of space group C2/m."]}, "run_times": {"this_property": ["Our DFT code, r²SCAN single point with Bader charges (10 atoms, 6×6×6 k-mesh): 31 s on 4 vCPUs (Intel Xeon)."]}}